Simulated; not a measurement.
{"material": "amorphous Si₈₂Ge₁₀Ca₈ oxide", "nominal_atomic_percent": {"Ca": 2.74, "Ge": 3.42, "O": 65.75, "Si": 28.08}, "how_its_cells_were_made": "The learned potential PET-MAD-S 1.6 cooled 6 melts of about 100 atoms (starting temperature 3900 to 4400 K) at 87 to 96 K/ps, with its pressure corrected to DFT's, to 45% of their starting temperature, and then to 300 K in a few ps. VASP, in r²SCAN+rVV10 without spin, then relaxed each glass's atoms and volume at 0 K. Springs kept the hot anions from pairing. So fast a quench leaves more disorder than a real glass has, and the composition may really crystallise or unmix.", "cell": "Number 3 of 6. One cell's values scatter about the glass's.", "atoms_in_the_cell": {"Ca": 3, "Ge": 3, "O": 65, "Si": 28}, "structure": {"method": "A learned potential's quench, last relaxed in r²SCAN+rVV10 by our DFT code.", "cubic_cell_side_angstrom": 11.704, "positions_angstrom": {"Ca": [[7.08, 8.55, 3.3], [1.81, 4.19, 6.5], [4.55, 5.73, 5.13]], "Ge": [[10.13, 10.05, 9.75], [6.28, 7.87, 6.57], [2.65, 4.65, 2.98]], "O": [[7.57, 5.31, 0.06], [7.08, 6.66, 5.47], [4.56, 4.27, 8.12], [1.45, 10.39, 2.98], [7.18, 9.24, 5.63], [4.17, 4.39, 11.31], [11.15, 9.09, 10.77], [11.44, 8.34, 1.56], [4.78, 2.04, 0.8], [11.03, 3.3, 6.71], [1.12, 5.49, 2.88], [0.0, 5.39, 5.25], [7.58, 4.48, 4.19], [2.13, 11.02, 8.54], [8.83, 8.4, 2.17], [6.69, 4.31, 6.6], [7.56, 11.25, 4.15], [1.37, 0.82, 1.26], [2.76, 3.53, 1.67], [3.49, 6.82, 0.44], [4.47, 0.41, 7.85], [8.92, 4.1, 1.94], [3.9, 9.63, 7.25], [2.85, 8.26, 2.52], [5.4, 6.57, 7.52], [5.73, 11.36, 0.07], [9.2, 5.17, 6.19], [9.08, 11.03, 10.76], [1.51, 10.02, 0.47], [0.91, 7.81, 4.22], [9.7, 1.57, 0.08], [6.87, 0.12, 6.67], [3.01, 4.09, 4.56], [5.09, 10.67, 5.1], [4.87, 8.08, 5.43], [10.79, 10.89, 0.99], [10.47, 6.64, 3.32], [6.62, 8.72, 8.04], [6.83, 9.32, 10.5], [10.49, 2.5, 9.32], [11.15, 10.86, 8.61], [0.6, 1.35, 7.83], [3.93, 5.9, 2.86], [2.7, 9.47, 4.93], [5.95, 0.56, 2.49], [9.03, 9.1, 8.84], [6.32, 2.28, 8.12], [3.02, 5.95, 6.8], [2.69, 2.19, 11.1], [9.89, 6.34, 0.82], [4.41, 10.3, 9.76], [7.91, 6.97, 9.68], [0.22, 2.8, 11.59], [0.75, 0.54, 10.4], [5.43, 7.89, 2.1], [1.07, 3.85, 8.53], [8.38, 11.68, 1.65], [8.05, 2.02, 3.31], [3.37, 6.22, 9.48], [9.75, 4.14, 11.15], [3.62, 11.36, 1.61], [6.61, 11.66, 9.3], [6.95, 4.55, 9.28], [5.6, 6.45, 10.63], [10.01, 3.53, 4.29]], "Si": [[7.68, 5.16, 5.66], [3.62, 3.08, 0.37], [3.7, 10.78, 8.38], [0.23, 6.37, 3.91], [6.7, 10.78, 5.45], [7.02, 5.79, 10.33], [11.65, 9.57, 0.53], [4.0, 7.28, 1.93], [9.49, 0.02, 0.47], [10.09, 7.49, 1.95], [1.26, 1.58, 11.53], [2.02, 11.08, 1.6], [5.9, 10.63, 10.35], [4.02, 5.86, 8.03], [9.05, 5.0, 0.6], [4.97, 0.48, 1.22], [10.48, 4.34, 5.62], [8.65, 3.51, 3.39], [11.65, 2.81, 8.2], [4.09, 9.51, 5.66], [7.52, 0.56, 2.87], [6.13, 3.87, 8.07], [1.92, 8.96, 3.62], [7.6, 8.51, 9.31], [6.07, 0.7, 7.97], [10.45, 2.73, 10.93], [4.09, 5.97, 10.92], [0.75, 0.09, 8.84]]}}, "density": {"method": "The volume that VASP's r²SCAN+rVV10 gave after the learned potential's quench.", "known_error": "It was 4% from the measured density (root mean square) in 45 oxide glasses and dense films.", "caution": "Some of these results are doubtful; see the notes after them.", "g_per_cm3": 2.24, "notes_on_the_results": {"caution": ["In this cell, 10% of the volume lies over 2.2 Å from any atom, where another cell of this glass has 3%. Such holes can put the density, the conductivity and the dielectric constants far under a dense film's."]}}, "thermal_conductivity": {"method": "Calculated by the harmonic theory of Allen and Feldman, in r²SCAN+rVV10 without spin, by our plane-wave PAW DFT code. That relaxed the cell's atoms again at its volume, to 0.003 eV/Å, and found its force constants by perturbation theory, at 500 eV and Γ. They were interpolated to 4×4×4 wavevectors, with the long-ranged forces of the Born charges. A mode's diffusivity sums its couplings to the others by the heat flux, and we gave that sum's delta function a Gaussian's standard deviation of 1.4 meV, which is four spacings of the lower half of the modes. The modes have Bose–Einstein statistics, and the structure is frozen at every temperature. Anharmonicity, the long free paths of sound waves, any electrons' heat and a film's interfaces are left out.", "known_error": "It usually reads low, and it failed its check on films. For about 55 bulk oxide glasses at room temperature, it gave a median 0.8 of the measured value, and 0.65 to 1.1 for eight in ten. About a quarter of those were measured as diffusivities, which we multiplied by our own heat capacities. For 19 oxide and nitride films the median was 0.8 too, but that range was 0.5 to 1.6, and it predicted the changes between one laboratory's films no better than assuming none. In–Zn and In–Ga–Zn oxides read 0.45 to 0.75, and no oxide of Hf or Zr could be checked. Other temperatures are nearly unchecked, and the cold values can be much lower still, as Si₃N₄'s was at 100 K.", "at_300_k_w_per_m_k": 0.785, "along_x_y_and_z_at_300_k_w_per_m_k": [0.691, 0.817, 0.848], "by_temperature_w_per_m_k": {"100 K": 0.411, "150 K": 0.56, "200 K": 0.661, "250 K": 0.733, "300 K": 0.785, "400 K": 0.857, "500 K": 0.902, "600 K": 0.931}}, "dielectric_response": {"method": "Perturbation theory in r²SCAN+rVV10 by our DFT code, on a shifted 2×2×2 mesh, with the ions' part from the harmonic modes at Γ. One soft mode can dominate that part in a cell.", "known_error": "These weren't themselves checked against measurements. In 356 oxide cells both constants were a median 2% above those of a method in VASP, whose static constant erred by about 25% against measured oxides. That one was 1.6 to 1.8 times too high for five of nine films with much La or Zr, and only 0.4 to 0.6 of the four highest measured constants, those of Nb₂O₅, SrTa₂O₆, LaLuO₃ and a bismuth borate.", "electronic_dielectric_constant": 2.13, "static_dielectric_constant": 4.44, "mean_born_charges_e": {"Ca": 2.22, "Ge": 3.16, "O": -1.62, "Si": 3.18}}, "run_times": ["r²SCAN+rVV10 relaxation, perturbation theory with a field and Allen–Feldman sums in our DFT code (99 atoms): 483 s on 16 vCPUs (AMD EPYC)."]}